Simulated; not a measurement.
{"formula": "Sr3O(CO4)", "space_group": "I4/mcm", "property": "point defect", "of": {"defect": "interstitial Li"}, "method": {"name": "HSE06 supercell at one k-point, with the atoms held where r²SCAN left them after a search in PBEsol, and corrected for its size", "program": "VASP 6.6.1, with our DFT code for the band gap and the permittivities, and pydefect 0.10.1 for the correction"}, "notes": ["Charges from +1 to −1 were calculated, in a supercell of 72 atoms whose images lie 9.6 Å apart. There, at one mean-value k-point, away from Γ, VASP relaxed seven defect structures with PBEsol, and then, with r²SCAN, the best at each charge that the defect held. A relaxation stops, often at its first step in the second functional, once it is predicted to gain under 4 meV more in the first or 8 meV in the second, and that gain is counted. One that runs out of steps may have up to 50 meV left. The size correction (after Kumagai and Oba) uses a static permittivity of 13.6 to 17.1 by axis.", "A charge more negative than 0 would be unusual for this defect, and isn't counted.", "Only its likeliest places were calculated, so a lower one may have been missed. Only the nearest neighbours are listed, so longer bonds may be left out.", "The remaining notes are on the crystal's structure and ground state.", "The gap in r²SCAN is typically 20 to 30% too narrow, by our tests."], "caution": "Some of these results are doubtful; see the notes after them.", "values": {"host_band_gap_eV": 6.58, "stable_charges": [1, 0], "further_charges_may_be_stable": true, "transition_levels": [{"charges": "+1/0", "above_valence_band_eV": 5.56, "below_conduction_band_eV": 1.02}]}, "structure": {"cell": {"a": 6.816, "c": 10.023}, "sites": [["Sr", "4a", 0, 0, 0.25], ["Sr", "8h", 0.1814, 0.6814, 0], ["C", "4b", 0, 0.5, 0.25], ["O", "4c", 0, 0, 0], ["O", "16l", 0.1182, 0.6182, 0.3328]], "relaxed_in": "r²SCAN", "starting_structure": "a guess, made by putting other elements into a known structure and scaling its cell"}, "ground_state": {"method": "r²SCAN", "program": "our DFT code", "energy_above_hull_meV_per_atom": 71, "magnetic_order": "none"}, "notes_on_the_results": {"notes": ["VASP then ran HSE06 on three of the defect's structures and on the perfect cell, with the atoms held. Those are the states that were stable in r²SCAN or might become so, and the hybrid hasn't tested any other charge. The valence-band top is the perfect cell's highest level, moved by r²SCAN's step from its k-point to the true top, and the gap of 6.6 eV is HSE06's by our DFT code.", "The study in r²SCAN has these doubts. At a charge of −1, but for the move of the conduction-band bottom to HSE06's, electrons are bound hardly more deeply than in the perfect crystal, if at all, and may lie on the host. So that charge isn't counted. Whether a charge more negative than 0 is stable isn't known, since that turns on an energy that this method can't give. The hybrid ran only on its structures, so a level beside a charge of −1 isn't settled here either.", "As the Fermi level rises through the gap, the defect's charge seems to go from +1 to 0, then −1. (+1/0) lies 5.56 eV above the valence-band top and 1.02 eV below the conduction-band bottom. (0/−1) isn't settled, and came out 6.38 eV above the valence-band top and 0.20 eV below the conduction-band bottom.", "Counting from the valence-band top, the study from r²SCAN's energies, in the same gap, has (+1/0) at 5.53 eV; (0/−1) at 6.26 eV. Not all of that study's levels are settled.", "At a charge of +1, it has 4 O at 1.81 to 2.02 Å. At a charge of 0, with one unpaired electron and 70% of the atoms' spin on two Sr and one Li, it has 3 O at 1.77 to 1.87 Å. At a charge of −1, it has 3 O at 1.78 to 1.90 Å.", "At a charge of −1 at least one starting structure didn't settle, or rearranged the whole cell, and is left out. At a charge of −1 the defect has more electrons than its kind usually holds. The extra electrons may be trapped on the host's atoms beside it, and no run shows whether they would be lower if trapped far away.", "HSE06 often makes so wide a gap too narrow, by a few tenths of an eV or, in the widest, by over 2 eV, so levels may lie further from one edge or both than is given, and one just inside the true gap may be missed."], "on_the_method": {"known_error": "This sort of defect wasn't checked systematically, but donors' levels deeper than 0.1 eV were 0.3 eV from measured ones on average, and anion vacancies' 0.5 eV."}}, "run_times": {"this_property": ["Our DFT code, r²SCAN single point (18 atoms, 75 k-points): 6 s on 4 vCPUs (Intel Xeon).", "Our DFT code, HSE06 single point with band energies (18 atoms, 3×3×3 k-mesh, bands at 2 k-points): 27 s on 16 vCPUs (AMD EPYC).", "Our DFT code, r²SCAN single point with band energies (18 atoms, 75 k-points, bands at 4 k-points): 13 s on 4 vCPUs (Intel Xeon).", "Our DFT code, r²SCAN DFPT Γ-point phonons, permittivity and Born charges with their ground state (18 atoms, 75 k-points, further k-points of its own for the field's response): 41 s on 16 vCPUs (Intel Xeon).", "pydefect, finite-size charge corrections, 11 runs: 2 to 3 s each on 4 vCPUs (AMD EPYC), summing to 28 s.", "Its runs, timed or not, include those on the perfect crystal, and the semilocal search for the defect's structures."]}}